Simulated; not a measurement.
{"formula": "BaSi2S5", "space_group": "Fd-3m", "property": "large polarons", "method": {"name": "r²SCAN+rVV10, by Fröhlich's model and Feynman's solution of it, from the band masses, the Born charges and the vibrations at Γ, with the response to a field in r²SCAN", "program": "dft", "known_error": "In our tests on six simple semiconductors and halides, the electrons' coupling lay within 20% of the value that follows from measurements in five (listed by Devreese, arXiv:cond-mat/0004497) and was half of it in CuCl (whose measured phonon we took from memory), and holes, edges of d or f bands and compounds of Pb, Bi or Po weren't tested."}, "notes": ["Masses are in electron masses, at the polar phonons' energy from each band edge, and α is the Fröhlich coupling. The model leaves out short-range forces, which can trap a carrier whatever its α.", "The remaining notes are on the crystal's structure and ground state.", "The gap in r²SCAN+rVV10 is typically 20 to 30% too narrow, by our tests."], "caution": "Some of these results are doubtful; see the notes after them.", "values": {"electron_frohlich_coupling": null, "electron_polaron_binding_meV": null, "electron_polaron_mass_m_e": null, "hole_frohlich_coupling": null, "hole_polaron_binding_meV": null, "hole_polaron_mass_m_e": null, "mean_longitudinal_polar_phonon_meV": null}, "structure": {"origin_choice": 2, "cell": {"a": 14.706}, "sites": [["Ba", "16c", 0, 0, 0], ["Si", "32e", 0.2928, 0.2928, 0.2928], ["S", "32e", 0.2117, 0.2117, 0.2117], ["S", "48f", 0.4548, 0.125, 0.125]], "relaxed_in": "r²SCAN+rVV10", "starting_structure": "a guess, made by putting other elements into another crystal's structure, and relaxing or resizing it with learned potentials"}, "ground_state": {"method": "r²SCAN+rVV10", "program": "dft", "energy_above_hull_meV_per_atom": 0, "magnetic_order": "none"}, "notes_on_the_results": {"notes": ["A vibration at Γ is imaginary, at 29i cm⁻¹, so the crystal would distort. That vibration's kinetic energy is 74% Ba and 22% S.", "ε∞ is 4.38. What follows is for the undistorted crystal, and leaves out any vibration that stays imaginary with the long wave's own field. By the others, 1/ε∞ − 1/ε₀, as a mean over directions, is 0.128. The longitudinal polar modes that screen most lie between 11 and 74 meV. One mean stands for them only roughly. Of all this, only ε∞ counts as a value.", "Electrons, at Γ: the conductivity mass is 0.47, and α uses ⟨√m⟩² = 0.47. Summed over the polar modes, α is 2.40, and with a mean phonon of 21 meV the length √(ħ/2mω) is 19.7 Å. The polaron is bound by 52.2 meV, and its mass is 0.75. None of these numbers for the electrons counts as a value, since the crystal would distort.", "Holes, at L: the conductivity mass is 1.1, and α uses ⟨√m⟩² = 1.3. Summed over the polar modes, α is 4.02, and with a mean phonon of 21 meV the length √(ħ/2mω) is 11.8 Å. The polaron is bound by 89.8 meV, and its mass is 4.2. With the band's anisotropy, the coupling is taken to add to the polaron's mass as α = 4.95 would in a round band. By direction and band, the masses run from about 0.76 to 5.7 or more, so one mass stands for them only roughly. None of these numbers for the holes counts as a value, since the crystal would distort."]}, "run_times": {"this_property": ["r²SCAN+rVV10 finite-difference Γ-point phonons with their ground state (32 atoms, 16 k-points): 60 s on 16 vCPUs (AMD EPYC).", "r²SCAN DFPT permittivity and Born charges with their ground state (32 atoms, 16 k-points, further k-points of its own for the field's response): 19 s on 16 vCPUs (AMD EPYC).", "r²SCAN+rVV10 single point with band energies, 2 runs (32 atoms, 16 k-points): 11 s (bands at 35 k-points) and 17 s (bands at 49 k-points) on 16 vCPUs (AMD EPYC).", "Together these used 29 vCPU-minutes."]}}